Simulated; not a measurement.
{"formula": "MnPd3Ga2", "space_group": "P4/mmm", "property": "magnetic ground state among collinear orders", "method": {"name": "r²SCAN", "program": "dft", "known_error": "On metals of V to Ni other than oxides and halides in our tests, it told rightly whether a magnet has a net moment or is an antiferromagnet in 82 of 96, made strong magnets' net moments 14% too large on average, and gave moments to 13 of 22 that have no magnetic order. Its competing phases and elements may have used any of our builds. Put on one zero, their energies agreed within 0.13 meV per atom in nine of ten, but about one magnetic run in fifty ended in another state."}, "notes": ["The moments are spins alone, and a site's is that within a sphere whose radius is about 0.4 of its atom's shortest bond.", "Plain r²SCAN's moments in the antiferromagnetic metals that we tested were about right where the measured ones are large, but 1 to 2 μB too high where those are about 2 μB or less. Plain r²SCAN also gives moments, small or large, to many metals that have no magnetic order."], "caution": "Some of these results are doubtful; see the notes after them.", "values": {"magnetic_order": "antiferromagnetic", "kind_of_order_is_decided_in_this_method": true, "net_moment_μB_per_formula_unit": 0.0, "site_moments_μB": {"Mn": [4.22, -4.22]}, "list_of_orders": [{"order": "the ground state's order (spins opposed in all of the Mn–Mn pairs at 3.00 Å and all at 9.78 Å)", "energy_meV_per_magnetic_atom": -85}, {"order": "spins opposed in all of the Mn–Mn pairs at 3.00 Å and none at 9.78 Å", "energy_meV_per_magnetic_atom": -64}, {"order": "spins opposed in half of the Mn–Mn pairs at 3.00 Å and all at 9.78 Å", "energy_meV_per_magnetic_atom": -37}, {"order": "spins opposed in none of the Mn–Mn pairs at 3.00 Å and all at 9.78 Å", "energy_meV_per_magnetic_atom": -4.3}, {"order": "parallel spins", "energy_meV_per_magnetic_atom": 0}]}, "structure": {"cell": {"a": 2.998, "c": 9.782}, "sites": [["Mn", "1a", 0, 0, 0], ["Pd", "1d", 0.5, 0.5, 0.5], ["Pd", "2h", 0.5, 0.5, 0.1792], ["Ga", "2g", 0, 0, 0.3357]], "relaxed_in": "r²SCAN", "starting_structure": "a calculated one from the Alexandria database"}, "ground_state": {"method": "r²SCAN", "program": "dft", "energy_above_hull_meV_per_atom": 58}, "notes_on_the_results": {"notes": ["By their coarse meshes of k-points, the list's energies can be several meV off.", "Spins are opposed in all of the Mn–Mn pairs at 3.00 Å and in none at 4.24 Å. The spins form alternating (111) layers, 2.1 Å apart.", "This is the lowest state found from 17 collinear starts. The list's distances and energies, per Mn, are from rougher runs with fewer k-points, on one structure close to the final one. With the two compared states relaxed and with the full k-points, this state lies 77 meV per Mn below parallel spins."]}}